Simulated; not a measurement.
{"formula": "Ba2Pd6GeB", "space_group": "R-3m", "property": "Bader charges", "method": {"name": "r²SCAN, with Bader's analysis of the density", "program": "our DFT code", "known_error": "In our tests on over 100 crystals, our DFT code's and VASP's mean charges of an element differed by 0.01 e in the median, and by about 0.3 e at most, in perchlorates, where our DFT code's match a calculation with all the electrons."}, "notes": ["A Bader charge is not an oxidation state: in a salt it's usually smaller, and in an alloy it also counts how the atoms share the space.", "Our own script averages the atoms' charges, and gives any maximum of the density on a bond between two like atoms of a non-metal or metalloid to those atoms.", "Electrons between the atoms, as in an electride, count as an atom's unless the density has a maximum there."], "values": {"mean_charges_e": {"Ba": 1.27, "Pd": -0.42, "Ge": -0.09, "B": 0.05}, "mean_basin_volumes_Å3": {"Ba": 24.1, "Pd": 20.1, "Ge": 18.4, "B": 7.4}}, "structure": {"cell": {"a": 6.034, "c": 18.497}, "sites": [["Ba", "6c", 0, 0, 0.2798], ["Pd", "18h", 0.1555, 0.8445, 0.1091], ["Ge", "3a", 0, 0, 0], ["B", "3b", 0, 0, 0.5]], "relaxed_in": "r²SCAN", "starting_structure": "a calculated one from the Alexandria database"}, "ground_state": {"method": "r²SCAN", "program": "our DFT code", "energy_above_hull_meV_per_atom": 39, "magnetic_order": "none"}, "run_times": {"this_property": ["Our DFT code, r²SCAN single point with Bader charges (10 atoms, 448 k-points): 40 s on 4 vCPUs (AMD EPYC)."]}}